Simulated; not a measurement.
{"property": "hyperfine couplings of a paramagnetic defect, as ESR and ENDOR would see them", "host": "wurtzite AlN", "formula": "AlN", "defect": "Si on a site of N", "symbol": "Si_N", "charge": 2, "spin_S": "3/2", "method": "Every coupling is calculated by DFT, and not measured, in the plane-wave PAW program VASP 6.6.1 (a patched build), with the tensors as in Szász, Hornos, Marsman and Gali (Phys. Rev. B 88, 075202). Each is under its method's name: the screened hybrid HSE06; DD-PBE0, an unscreened hybrid with a share of 1/ε∞ = 0.236 of exact exchange (with ε∞ from r²SCAN in our DFT code); the meta-GGA r²SCAN; or the GGA PBEsol. With less exact exchange a trapped carrier tends to spread further. The cell has 160 sites, on r²SCAN's lattice from our DFT code, with the Γ point alone, a cutoff of 400 eV and the PAW files Al_GW, N and Si_GW. The starting structure and the spin came from an earlier search over sites, shapes and spins, in r²SCAN and HSE06 in our DFT code. HSE06 relaxed it at that spin, aiming at forces under 0.05 eV/Å. Each method was then made self-consistent at that one structure and spin, from HSE06's orbitals. To show the one k-point's error, which is probably smaller in the hybrids, PBEsol was also run on a 2×2×2 Monkhorst–Pack mesh. The contact term includes VASP's perturbative term for the core's polarisation at N, which VASP finds with a GGA's potential in every method. It leaves out the frozen core's polarisation at Al and Si. The calculation is scalar-relativistic, with no spin–orbit coupling, and so has no g shift and no orbital term. It has no vibrations either. Nuclear spins, moments and abundances are from EasySpin's table, after Stone (IAEA INDC(NDS)-0658 and 0650).", "lab_check": "For nuclei other than transition-metal guests' own, the method passed its check against 73 measured couplings of 45 centres: HSE06's median error in a coupling's size was 7%, with 65 within 30%. DD-PBE0's was 7%, r²SCAN's 10% and PBEsol's 19%. HSE06's median error in 16 measured quadrupole couplings' sizes was 8%, and 58 of 71 centres had the point group of their source's model. Signs weren't checked, and many of the measured values were read from abstracts or from others' tables. Another 8 measured centres have no finished calculation.", "known_error": "In tests in HSE06 on a few centres, the largest coupling of the atom with the most spin changed by up to 7% in a cell twice as large (5 centres, in SiC, AlN, Si₃N₄ and HfO₂), by up to 3% with a higher cutoff and finer grids (9 centres), and by under 1% when relaxed further (10). In the first two of those tests, weaker couplings changed by up to 11% and 6%. All of those were at the Γ point. For five more centres in smaller cells of InGaZnO₄, In₂O₃ and ZnO, three of them at a mean-value point, the higher cutoff and finer grids changed none by over 4%. In narrower gaps the spin reaches further, and the errors are larger: for Se⁺ in Si, in PBEsol, 512 sites on a mesh changed the nearest Si's coupling by about 20%, and a weaker one by over a factor of two. Each PAW file was tested on a few small radicals or free ions, against all-electron X2C in PySCF in the same functional, with the coupling's operator by our own code. Each isotope below has VASP's error in a for the worst test with s-like spin, and for the worst with pure p or d spin, whose a comes from polarisation alone, where there was such a test. Those errors are percentages of the all-electron HSE06 value, and a positive one lies on the side away from zero. With p or d spin, much of r²SCAN's and PBEsol's difference from HSE06 in a is this error in the core's treatment, so b and the atoms' spins compare the functionals more fairly. The field gradients weren't tested in that way. Quadrupole couplings of B, Zn, Ga, Ge and In may be somewhat off. Searching 47 defects again, with three times the random moves, found a state that was over 0.1 eV lower at 5 of their 154 stable charges (3%), all in oxides.", "definitions": "Couplings are for H = S·A·I, with the state's whole spin S, and include the sign of the isotope's magnetic moment. The isotropic part a is the contact term. The axial part b is half of the dipolar principal value of largest size, so an axial tensor has a + 2b along its axis and a − b across it. At g = 2, 28.0 MHz splits a line by 1 mT. Vzz is the electric field gradient's principal value of largest size, and η is |Vxx − Vyy|/|Vzz|. In the methods other than HSE06, b and Vzz are from the principal values whose axes lie nearest to HSE06's. An atom's spin is the net spin, in electrons, of all the space that is nearer to it than to any other atom, so a vacancy's is shared among its neighbours. The parts by angular momentum are those within its PAW sphere, which misses much of a diffuse orbital and can take in some of a neighbour's. Places are in Å from the defect's middle. They and the axes are in the Cartesian frame of the primitive cell below. A small v is a vacancy.", "notes": ["Another state, with S = 1/2, was relaxed too, and in HSE06 lies 0.11 eV above this one.", "The quadrupole coupling of Al may be somewhat too small, through its PAW file."], "structure_in_HSE06": {"in_words": "One Si lies 0.31 Å from a 4-fold site of N, with 4 Al at 2.39 to 2.42 Å and 3 N at 2.94 Å. Of the host's other atoms, these have drawn together: N–Al from 3.08 to 2.11 Å.", "atoms_as_element_x_y_z_spin": ["Si 0.00 0.00 0.00 1.45", "Al 1.85 1.08 1.04 0.16", "Al -1.85 1.08 1.05 0.16", "Al 0.00 -2.15 1.04 0.16", "Al 0.00 0.01 -2.42 0.07"]}, "spin_on_all_atoms_by_element": {"HSE06": {"Al": 0.64, "N": 0.91, "Si": 1.45}, "DD-PBE0": {"Al": 0.64, "N": 0.92, "Si": 1.45}, "r²SCAN": {"Al": 0.61, "N": 0.97, "Si": 1.42}, "PBEsol": {"Al": 0.66, "N": 1.0, "Si": 1.34}, "PBEsol on the mesh": {"Al": 0.67, "N": 0.98, "Si": 1.35}}, "isotopes": {"²⁹Si": {"I": "1/2", "γ/2π_MHz/T": -8.465, "natural_abundance_percent": 4.6832, "tests_on_radicals": {"with s-like spin": {"all_electron_a_in_HSE06_MHz": -416, "VASP's_error_percent": {"HSE06": 1, "r²SCAN": -5, "PBEsol": 2}}, "with pure p spin": {"all_electron_a_in_HSE06_MHz": -145, "VASP's_error_percent": {"HSE06": 3, "r²SCAN": -15, "PBEsol": 8}}, "VASP's_error_in_b_in_HSE06_percent": -1}}, "²⁷Al": {"I": "5/2", "γ/2π_MHz/T": 11.103, "Q_barn": 0.1466, "natural_abundance_percent": 100.0, "tests_on_radicals": {"with s-like spin": {"all_electron_a_in_HSE06_MHz": 640, "VASP's_error_percent": {"HSE06": -1, "r²SCAN": -5, "PBEsol": 0}}, "with pure p spin": {"all_electron_a_in_HSE06_MHz": -118, "VASP's_error_percent": {"HSE06": 4, "r²SCAN": 11, "PBEsol": -4}}, "VASP's_error_in_b_in_HSE06_percent": 0}}, "¹⁴N": {"I": "1", "γ/2π_MHz/T": 3.078, "Q_barn": 0.02044, "natural_abundance_percent": 99.632, "tests_on_radicals": {"with s-like spin": {"all_electron_a_in_HSE06_MHz": 127, "VASP's_error_percent": {"HSE06": 2, "r²SCAN": 13, "PBEsol": 5}}, "with pure p spin": {"all_electron_a_in_HSE06_MHz": 26.2, "VASP's_error_percent": {"HSE06": 6, "r²SCAN": 67, "PBEsol": 22}}, "VASP's_error_in_b_in_HSE06_percent": 3}}}, "about_the_shells": "No symmetry was imposed on the runs. The approximate point group has those of the crystal's operations that keep the nearby atoms within 0.07 Å (0.2 Å in a flexible network, if its bonds match), and the main spins and their couplings within 15%, in HSE06 or on a mesh if one was run. Spins and tensors are averaged over it, since the supercell and its k-point often have less symmetry than the defect. Where they split like nuclei by more than that, the group found is too low. A shell is the nuclei of one element that lie about as far from the defect's middle and whose principal values match within about 5% of the largest, by symmetry or by chance. Its values are their mean, and its place, neighbours and axis are those of one of them. Only the defect's own atoms, those with the most spin and the most strongly coupled are given, and none that lies nearly as close to the defect's image in the next cell. The values are for one frozen structure, whose spin can be gathered on fewer atoms than ESR finds. A real centre that hops or tunnels between like distortions shows their average, and one on another of the host's sites may differ.", "approximate_point_group": "C3v", "shells": [{"nucleus": "²⁹Si", "count": 1, "role": "the defect's own and the one with the most spin in HSE06", "place_Å": "0.00 0.00 0.00", "neighbours": "4 Al at 2.39 to 2.42 Å", "spin_on_each_atom": {"HSE06": 1.451, "DD-PBE0": 1.447, "r²SCAN": 1.419, "PBEsol": 1.343, "PBEsol on the mesh": 1.346}, "spin_in_its_sphere_in_HSE06": {"s": 0.024, "p": 0.675, "d": 0.014}, "isotropic_a_MHz": {"r²SCAN": -64.6}, "axial_b_MHz": {"HSE06": 0.64, "DD-PBE0": 0.66, "r²SCAN": 1.05, "PBEsol": 0.87, "PBEsol on the mesh": 0.94}, "principal_values_in_HSE06_MHz": [-29.6, -29.6, -27.7], "axis_of_b_in_HSE06": "0.00 0.00 1.00"}, {"nucleus": "²⁷Al", "count": 3, "place_Å": "1.85 1.08 1.04", "from_the_nearest_atom_with_the_most_spin_Å": 2.39, "neighbours": "3 N at 1.84 Å and 1 Si at 2.39 Å", "spin_on_each_atom": {"HSE06": 0.162, "DD-PBE0": 0.162, "r²SCAN": 0.155, "PBEsol": 0.156, "PBEsol on the mesh": 0.158}, "spin_in_its_sphere_in_HSE06": {"s": 0.006, "p": 0.041, "d": 0.021}, "isotropic_a_MHz": {"HSE06": 14.7, "DD-PBE0": 14.9, "r²SCAN": 17.1, "PBEsol": 17.5, "PBEsol on the mesh": 18.2}, "axial_b_MHz": {"HSE06": 6.77, "DD-PBE0": 6.77, "r²SCAN": 6.47, "PBEsol": 6.33, "PBEsol on the mesh": 6.36}, "principal_values_in_HSE06_MHz": [28.3, 8.05, 7.9], "axis_of_b_in_HSE06": "0.81 0.47 0.37", "quadrupole_coupling_eQVzz/h_MHz": {"HSE06": 16.5, "DD-PBE0": 16.4, "r²SCAN": 15.1, "PBEsol": 15.0, "PBEsol on the mesh": 15.1}, "η_in_HSE06": 0.04}, {"nucleus": "²⁷Al", "count": 1, "place_Å": "0.00 0.01 -2.42", "from_the_nearest_atom_with_the_most_spin_Å": 2.42, "neighbours": "4 N at 1.86 to 2.11 Å, 1 Si at 2.42 Å and 3 Al at 2.61 Å", "spin_on_each_atom": {"HSE06": 0.073, "DD-PBE0": 0.073, "r²SCAN": 0.067, "PBEsol": 0.073, "PBEsol on the mesh": 0.073}, "spin_in_its_sphere_in_HSE06": {"s": -0.004, "p": 0.013, "d": 0.019}, "isotropic_a_MHz": {"HSE06": -14.9, "DD-PBE0": -14.7, "r²SCAN": -12.8, "PBEsol": -8.19, "PBEsol on the mesh": -8.28}, "axial_b_MHz": {"HSE06": 3.06, "DD-PBE0": 3.05, "r²SCAN": 2.85, "PBEsol": 2.81, "PBEsol on the mesh": 2.79}, "principal_values_in_HSE06_MHz": [-18.0, -18.0, -8.81], "axis_of_b_in_HSE06": "0.00 0.00 1.00", "quadrupole_coupling_eQVzz/h_MHz": {"HSE06": 12.5, "DD-PBE0": 12.5, "r²SCAN": 11.4, "PBEsol": 11.4, "PBEsol on the mesh": 11.4}, "η_in_HSE06": 0.0}, {"nucleus": "¹⁴N", "count": 3, "place_Å": "-1.60 0.93 -2.28", "from_the_nearest_atom_with_the_most_spin_Å": 2.94, "neighbours": "4 Al at 1.86 to 1.91 Å", "spin_on_each_atom": {"HSE06": 0.104, "DD-PBE0": 0.105, "r²SCAN": 0.111, "PBEsol": 0.108, "PBEsol on the mesh": 0.108}, "spin_in_its_sphere_in_HSE06": {"s": 0.007, "p": 0.07}, "isotropic_a_MHz": {"HSE06": 5.83, "DD-PBE0": 5.79, "r²SCAN": 6.8, "PBEsol": 4.96, "PBEsol on the mesh": 4.91}, "core's_part_of_a_in_HSE06_MHz": -1.7, "axial_b_MHz": {"HSE06": 1.84, "DD-PBE0": 1.85, "r²SCAN": 1.99, "PBEsol": 1.81, "PBEsol on the mesh": 1.8}, "principal_values_in_HSE06_MHz": [9.52, 4.0, 3.99], "axis_of_b_in_HSE06": "0.57 -0.33 0.76", "quadrupole_coupling_eQVzz/h_MHz": {"HSE06": -0.29, "DD-PBE0": -0.29, "r²SCAN": -0.32, "PBEsol": -0.29, "PBEsol on the mesh": -0.28}, "η_in_HSE06": 0.32}, {"nucleus": "¹⁴N", "count": 6, "place_Å": "-3.15 0.01 0.30", "from_the_nearest_atom_with_the_most_spin_Å": 3.17, "neighbours": "4 Al at 1.84 to 1.91 Å", "spin_on_each_atom": {"HSE06": 0.066, "DD-PBE0": 0.066, "r²SCAN": 0.069, "PBEsol": 0.07, "PBEsol on the mesh": 0.068}, "spin_in_its_sphere_in_HSE06": {"s": 0.004, "p": 0.045}, "isotropic_a_MHz": {"HSE06": 3.19, "DD-PBE0": 3.16, "r²SCAN": 3.77, "PBEsol": 2.65, "PBEsol on the mesh": 2.91}, "core's_part_of_a_in_HSE06_MHz": -1.1, "axial_b_MHz": {"HSE06": 1.24, "DD-PBE0": 1.24, "r²SCAN": 1.31, "PBEsol": 1.26, "PBEsol on the mesh": 1.19}, "principal_values_in_HSE06_MHz": [5.66, 1.96, 1.94], "axis_of_b_in_HSE06": "1.00 -0.02 -0.02", "quadrupole_coupling_eQVzz/h_MHz": {"HSE06": 0.22, "DD-PBE0": 0.22, "r²SCAN": 0.23, "PBEsol": 0.21, "PBEsol on the mesh": 0.21}, "η_in_HSE06": 0.75}, {"nucleus": "²⁷Al", "count": 3, "place_Å": "-1.65 0.96 -4.19", "from_the_nearest_atom_with_the_most_spin_Å": 4.6, "neighbours": "4 N at 1.85 to 1.94 Å and 1 Al at 2.61 Å", "spin_on_each_atom": {"HSE06": 0.009, "DD-PBE0": 0.009, "r²SCAN": 0.01, "PBEsol": 0.011, "PBEsol on the mesh": 0.011}, "spin_in_its_sphere_in_HSE06": {"s": 0.001, "p": 0.004, "d": 0.002}, "isotropic_a_MHz": {"HSE06": 3.72, "DD-PBE0": 3.81, "r²SCAN": 4.38, "PBEsol": 4.54, "PBEsol on the mesh": 4.75}, "axial_b_MHz": {"HSE06": 0.79, "DD-PBE0": 0.79, "r²SCAN": 0.84, "PBEsol": 0.85, "PBEsol on the mesh": 0.85}, "principal_values_in_HSE06_MHz": [5.29, 3.02, 2.85], "axis_of_b_in_HSE06": "-0.07 0.04 1.00", "quadrupole_coupling_eQVzz/h_MHz": {"HSE06": -8.08, "DD-PBE0": -8.08, "r²SCAN": -7.81, "PBEsol": -7.77, "PBEsol on the mesh": -7.73}, "η_in_HSE06": 0.93}, {"nucleus": "¹⁴N", "count": 3, "place_Å": "1.58 0.92 2.85", "from_the_nearest_atom_with_the_most_spin_Å": 3.39, "neighbours": "4 Al at 1.84 to 1.90 Å", "spin_on_each_atom": {"HSE06": 0.043, "DD-PBE0": 0.043, "r²SCAN": 0.044, "PBEsol": 0.047, "PBEsol on the mesh": 0.048}, "spin_in_its_sphere_in_HSE06": {"s": 0.003, "p": 0.029}, "isotropic_a_MHz": {"HSE06": 2.06, "DD-PBE0": 2.05, "r²SCAN": 2.41, "PBEsol": 1.8, "PBEsol on the mesh": 1.89}, "core's_part_of_a_in_HSE06_MHz": -0.72, "axial_b_MHz": {"HSE06": 0.84, "DD-PBE0": 0.84, "r²SCAN": 0.87, "PBEsol": 0.85, "PBEsol on the mesh": 0.85}, "principal_values_in_HSE06_MHz": [3.74, 1.23, 1.22], "axis_of_b_in_HSE06": "0.51 0.29 0.81", "quadrupole_coupling_eQVzz/h_MHz": {"HSE06": 0.18, "DD-PBE0": 0.18, "r²SCAN": 0.19, "PBEsol": 0.17, "PBEsol on the mesh": 0.18}, "η_in_HSE06": 0.73}, {"nucleus": "²⁷Al", "count": 6, "place_Å": "3.15 3.64 0.90", "from_the_nearest_atom_with_the_most_spin_Å": 4.9, "neighbours": "4 N at 1.86 to 1.90 Å", "spin_on_each_atom": {"HSE06": 0.006, "DD-PBE0": 0.006, "r²SCAN": 0.007, "PBEsol": 0.007, "PBEsol on the mesh": 0.008}, "spin_in_its_sphere_in_HSE06": {"p": 0.003, "d": 0.002}, "isotropic_a_MHz": {"HSE06": 2.24, "DD-PBE0": 2.3, "r²SCAN": 2.78, "PBEsol": 2.86, "PBEsol on the mesh": 4.66}, "axial_b_MHz": {"HSE06": 0.58, "DD-PBE0": 0.58, "r²SCAN": 0.61, "PBEsol": 0.64, "PBEsol on the mesh": 0.61}, "principal_values_in_HSE06_MHz": [3.39, 1.68, 1.63], "axis_of_b_in_HSE06": "0.81 0.49 0.32", "quadrupole_coupling_eQVzz/h_MHz": {"HSE06": -3.64, "DD-PBE0": -3.65, "r²SCAN": -3.54, "PBEsol": -3.53, "PBEsol on the mesh": -3.52}, "η_in_HSE06": 0.56}], "zero_field_splitting": {"about": "It's for H = D(Sz² − S(S+1)/3) + E(Sx² − Sy²), and has only the electrons' magnetic dipole interaction, in one spin-polarised determinant. That leaves out spin–orbit coupling, which matters beside heavier atoms, or where two spins share one atom or a diatomic. It isn't corrected for spin contamination, which can change it by tens of per cent. A D or an E under about 150 MHz can be wholly the supercell's, and where E is near D/3, D's sign means little. Unless symmetry makes it zero, a small E beside a large D is rough, and is given only as a bound. It missed its check against 8 measured centres in diamond, SiC and h-BN: HSE06's median error in D's size was 42%, with 6 too large, and PBEsol's was 23%.", "D_MHz": {"HSE06": -76, "DD-PBE0": -75, "r²SCAN": -65, "PBEsol": -51}, "size_of_E_MHz": {"HSE06": 0, "DD-PBE0": 0, "r²SCAN": 0, "PBEsol": 0}}, "agreement_between_methods": {"about": "Each is against HSE06. The overlap is 1 − Σ|s − s′|/Σ(|s| + |s′|) over all atoms, and is 1 where their spins are the same. The counts and the mean are over the shells above that have a principal value of 5 MHz or more in HSE06, and the mean is of the changes' sizes, in the principal value whose axis lies nearest to that of HSE06's largest. DD-PBE0 has nearly HSE06's share of exact exchange in this host, so their agreement is little test.", "DD-PBE0": {"overlap_of_the_atoms'_spins": 1.0, "shells_with_the_same_sign_of_a": "6 of 6", "same_strongest_shell": true, "mean_change_in_the_largest_principal_value_percent": 1}, "r²SCAN": {"overlap_of_the_atoms'_spins": 0.98, "shells_with_the_same_sign_of_a": "6 of 6", "same_strongest_shell": true, "mean_change_in_the_largest_principal_value_percent": 30}, "PBEsol": {"overlap_of_the_atoms'_spins": 0.96, "shells_with_the_same_sign_of_a": "6 of 6", "same_strongest_shell": true, "mean_change_in_the_largest_principal_value_percent": 31}}, "host_crystal": {"space_group": "P6_3mc", "primitive_cell_Å": ["3.1071 0.0000 0.0000", "-1.5536 2.6908 0.0000", "0.0000 0.0000 4.9789"], "supercell_matrix": [[-4, 0, 0], [1, -2, 2], [2, 5, 0]], "nearest_image_Å": 12.4}, "run_times": ["a rough start in PBEsol or PBEsol+U, an HSE06 relaxation, and the couplings in HSE06 and then in the three other methods, and in PBEsol on a mesh, in VASP (160 atoms): 2,735 s on 16 vCPUs (AMD EPYC).", "a rough start in PBEsol or PBEsol+U and an HSE06 relaxation of the other state, in VASP (160 atoms): 1,043 s on 16 vCPUs (AMD EPYC)."]}